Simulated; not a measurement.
{"reaction": "Ru(CO)4(N2) → Ru(CO)3(N2) + CO", "what": "Loss of CO from tetracarbonyl(dinitrogen)ruthenium as a neutral molecule, in the gas", "ligands": {"CO": "carbonyl", "N2": "dinitrogen"}, "about": "Each species is calculated as one uncharged molecule in vacuum, in its lowest form found, whatever its form in a real solid, liquid or vapour. Molecules are chosen to fill series, and some have never been made.", "series": ["Loss of CO from Ru(CO)4Z (Z neutral) as a neutral molecule, in the gas"], "method": {"program": "Our DFT code, in Gaussian basis sets, with all electrons and scalar relativity (X2C).", "structures": "Shapes, conformers and spins were searched with the learned potential OrbMol-v2. The lowest few of each spin were then relaxed in PBE0-D3(BJ), which also gave the harmonic vibrations. That used x2c-TZVPPall on C and H, and the energies' basis on other atoms.", "energies": "Single points on those structures, each with a search for lower electronic states, in x2c-TZVPPall (quadruple zeta from K on) with added diffuse functions, and with no counterpoise correction. Open shells are unrestricted, and so is a singlet where that lowers it. Each species has the spin that is lowest in ωB97M-V, which is the main method. ωB97M(2) is a double hybrid. Its second-order term can fail badly for a partly filled d shell, above all in the first row.", "CCSD(T)": "On restricted Hartree–Fock orbitals, in x2c-TZVPPall, plus MP2's change on going to x2c-QZVPPall with added diffuse functions. Hf to Hg instead have cc-pwCVTZ-PP and cc-pwCVQZ-PP, with core potentials. The valence is correlated, with any shells just under it, and the rest is frozen. It isn't extrapolated to a complete basis.", "ωB97M-V in PySCF": "A repeat in a second code, PySCF, on the same structures, in def2-TZVPPD, which has core potentials beyond Kr and otherwise no relativity.", "thermal_terms": "An ideal gas at 1 bar, of rigid rotors with PBE0-D3(BJ)'s unscaled harmonic vibrations. The entropy of modes under about 100 cm⁻¹ is damped by Grimme's formula. Only one conformer counts, so entropies and free energies of floppy molecules are rough. All the methods share these terms, and the spin–orbit shift.", "charges_and_bond_orders": "Intrinsic charges and spin populations come from our DFT code's own form of intrinsic atomic orbitals, and bond orders are Wiberg–Mayer indices in similar orbitals.", "spin_orbit_coupling": "Its shift is that of self-consistent two-component PBE0, in a triple-zeta basis with spin–orbit core potentials on heavy atoms. A light degenerate radical has its first-order lowering instead, and a free F, Cl or Br atom has its hydride's shift plus that lowering (an atom's from our DFT code's built-in PBE atom)."}, "check_against_measurements": "On 25 measured binding enthalpies of neutral ligands (mostly CO on transition metals, and amines and ethers on group 13), ωB97M-V is off by a mean of 13 kJ/mol (12%), and misses the marks that were set beforehand. Its changes between like molecules are 52% off, and 23 of the 27 clear ones have the right sign. The other methods' mean errors are PBE0-D3(BJ) 14% (a miss), r²SCAN-D4 17% (a miss), ωB97M(2) 27% (a miss), CCSD(T) 9.9% on 18. CCSD(T)'s leaves out 2 cases with a free Cu atom or opposed spins, withheld by a rule made after this check showed that such values can be far off.", "check_of_the_search": "Of 139 random reactions that were searched again, with 2.5 times the effort and other random starts, 0 of 263 species and 2 of 32 saddles came out over 4 kJ/mol lower. The largest fall in a barrier was 41 kJ/mol (13%). The reaction enthalpies moved by a mean of 0.1 kJ/mol (0.04%). That leaves out 1 whose repeat hadn't ended.", "products_less_reactants": {"enthalpy_at_298_K_kJ_per_mol": {"ωB97M-V": 108.1, "PBE0-D3(BJ)": 122.4, "r²SCAN-D4": 128.5, "ωB97M(2)": 118.3, "CCSD(T)": 105.0, "ωB97M-V in PySCF": 112.9}, "agreement": "The 6 values agree on its sign. They span 24 kJ/mol, or 22% of ωB97M-V's.", "its_parts_kJ_per_mol": {"ωB97M-V electronic energy": 113.7, "spin–orbit shift": 0.0, "PBE0-D3(BJ) zero-point energy": -7.8, "heating to 298 K": 2.2}, "PBE0-D3(BJ)_entropy_at_298_K_J_per_mol_K": 161, "ωB97M-V_Gibbs_energy_at_1_bar_kJ_per_mol": {"298 K": 60, "500 K": 26, "700 K": -7}, "D3(BJ)_dispersion's_part_of_PBE0's_value_kJ_per_mol": 9.4}, "the_broken_bond_in_PBE0-D3(BJ)": {"ligand": "CO", "distances_Å": {"Ru–C": 1.948}, "bond_order": 0.78, "relaxed_force_constant_N_per_m": 217, "ligand's_intrinsic_charge_e": -0.17, "ligand's_Bader_charge_e": -0.18, "electronic_energy_to_part_the_unrelaxed_fragments_kJ_per_mol": 175, "their_relaxation_afterwards_kJ_per_mol": {"the rest": -45, "the ligand": -1}}, "ceilings_on_the_rate": {"method": "A rough ceiling, as no path was searched: the equilibrium constant, times the rate at which the two products would rejoin if every collision of hard spheres 5 Å across did so, and at most kT/h. A barrier to rejoining, a change of spin or the need to line up makes the real rate lower, perhaps by powers of ten. It's the forward rate alone, in the high-pressure limit, so a small molecule at a reactor's pressure can be far slower, and a surface far faster. The rates aren't checked against measurements, and an error of 10 kJ/mol changes one 8-fold at 300 °C. The methods share their entropies, whose error can be tenfold too, and isn't in the spread.", "200 °C": {"log10_of_the_rate_per_s": {"ωB97M-V": 6.5, "PBE0-D3(BJ)": 4.9, "r²SCAN-D4": 4.2, "ωB97M(2)": 5.3, "CCSD(T)": 6.8}, "spread_across_methods_in_powers_of_ten": 2.6, "in_ωB97M-V": {"set_by": "the products' parting", "ΔH_kJ_per_mol": 107, "log10_of_the_prefactor_of_exp(−ΔH/RT)_per_s": 18.3}}, "300 °C": {"log10_of_the_rate_per_s": {"ωB97M-V": 8.5, "PBE0-D3(BJ)": 7.2, "r²SCAN-D4": 6.7, "ωB97M(2)": 7.6, "CCSD(T)": 8.8}, "spread_across_methods_in_powers_of_ten": 2.1, "in_ωB97M-V": {"set_by": "the products' parting", "ΔH_kJ_per_mol": 106, "log10_of_the_prefactor_of_exp(−ΔH/RT)_per_s": 18.2}}, "400 °C": {"log10_of_the_rate_per_s": {"ωB97M-V": 10.0, "PBE0-D3(BJ)": 8.9, "r²SCAN-D4": 8.4, "ωB97M(2)": 9.2, "CCSD(T)": 10.2}, "spread_across_methods_in_powers_of_ten": 1.8, "in_ωB97M-V": {"set_by": "the products' parting", "ΔH_kJ_per_mol": 105, "log10_of_the_prefactor_of_exp(−ΔH/RT)_per_s": 18.1}}}, "species": [{"species": "Ru(CO)4(N2)", "name": "tetracarbonyl(dinitrogen)ruthenium", "formula": "C4N2O4Ru", "spin": "singlet", "spins_tried": ["singlet", "triplet"], "starts_relaxed": {"by the learned potential": 21, "by DFT, until clearly higher": 4}, "in_PBE0-D3(BJ)": {"bonds_to_the_centre": [{"ligand": "CO", "count": 3, "distances_Å": {"Ru–C": 1.948}, "bond_order": 0.78, "relaxed_force_constant_N_per_m": 217, "ligand's_intrinsic_charge_e": -0.17}, {"ligand": "CO", "count": 1, "distances_Å": {"Ru–C": 1.881}, "bond_order": 0.99, "relaxed_force_constant_N_per_m": 318, "ligand's_intrinsic_charge_e": -0.04}, {"ligand": "N2", "count": 1, "distances_Å": {"Ru–N": 2.043}, "bond_order": 0.42, "relaxed_force_constant_N_per_m": 151, "ligand's_intrinsic_charge_e": 0.02}], "angles_degrees": {"C–Ru–C": [89, 120], "C–Ru–N": [91, 180]}, "centre's_charge_e": {"intrinsic": 0.51, "Bader": 0.76}, "dipole_moment_D": 1.09, "highest_filled_level_eV": -6.94, "orbital_gap_eV": 5.18, "zero_point_energy_kJ_per_mol": 107.9, "entropy_at_298_K_J_per_mol_K": 451, "strongest_harmonic_infrared_bands_[cm⁻¹,km/mol]": [[613, 160], [2093, 2687], [2116, 404], [2180, 440], [2405, 136]], "atoms_Å": "Ru 0.000 0.000 0.000; C -0.498 1.312 1.351; O -0.750 2.077 2.155; C 0.739 0.589 -1.703; O 1.209 0.931 -2.682; C -0.184 -1.902 0.375; O -0.253 -3.014 0.610; C 1.739 -0.047 0.715; O 2.790 -0.076 1.148; N -1.889 0.051 -0.777; N -2.901 0.079 -1.193"}}, {"species": "Ru(CO)3(N2)", "name": "tricarbonyl(dinitrogen)ruthenium", "formula": "C3N2O3Ru", "spin": "singlet", "spins_tried": ["singlet", "triplet"], "starts_relaxed": {"by the learned potential": 22, "by DFT, until clearly higher": 3}, "in_PBE0-D3(BJ)": {"bonds_to_the_centre": [{"ligand": "CO", "count": 2, "distances_Å": {"Ru–C": 1.913}, "bond_order": 0.94, "relaxed_force_constant_N_per_m": 240, "ligand's_intrinsic_charge_e": -0.1}, {"ligand": "CO", "count": 1, "distances_Å": {"Ru–C": 1.872}, "bond_order": 1.05, "relaxed_force_constant_N_per_m": 306, "ligand's_intrinsic_charge_e": -0.02}, {"ligand": "N2", "count": 1, "distances_Å": {"Ru–N": 2.034}, "bond_order": 0.43, "relaxed_force_constant_N_per_m": 141, "ligand's_intrinsic_charge_e": 0.02}], "angles_degrees": {"C–Ru–C": [89, 144], "C–Ru–N": [93, 173]}, "centre's_charge_e": {"intrinsic": 0.19, "Bader": 0.63}, "dipole_moment_D": 1.89, "highest_filled_level_eV": -6.64, "orbital_gap_eV": 3.8, "zero_point_energy_kJ_per_mol": 86.7, "entropy_at_298_K_J_per_mol_K": 415, "strongest_harmonic_infrared_bands_[cm⁻¹,km/mol]": [[610, 55], [2074, 1906], [2096, 751], [2161, 595], [2393, 181]], "atoms_Å": "Ru 0.000 0.000 0.000; C -0.947 -1.435 -0.840; O -1.462 -2.397 -1.171; C -1.540 0.393 0.990; O -2.482 0.668 1.568; C 1.057 0.460 1.527; O 1.646 0.541 2.500; N 1.623 -0.208 -1.208; N 2.483 -0.271 -1.885"}}, {"species": "CO", "name": "carbon monoxide", "formula": "CO", "smiles": "[C-]#[O+]", "spin": "singlet"}], "run_times": ["search over shapes, conformers and spins, with the learned potential OrbMol-v2, 3 runs (2 to 11 atoms): 11 to 52 s each on 4 vCPUs (AMD EPYC, Intel Xeon).", "PBE0-D3(BJ) relaxations and vibrations, in our DFT code (11 atoms): 652 s on 8 vCPUs (AMD EPYC).", "single points in four functionals, with PBE0's charges and bond orders, in our DFT code (11 atoms): 100 s on 8 vCPUs (AMD EPYC).", "PBE0-D3(BJ) relaxations and vibrations, in our DFT code, 2 runs (2 to 9 atoms): 6 to 972 s each on 4 vCPUs (AMD EPYC).", "single points in four functionals, with PBE0's charges and bond orders, in our DFT code, 2 runs (2 to 9 atoms): 9 to 214 s each on 4 vCPUs (AMD EPYC).", "PBE0 single points without and with spin–orbit coupling, in our DFT code, 3 runs (2 to 11 atoms): 3 to 14 s each on 4 vCPUs (AMD EPYC).", "CCSD(T) in a triple-zeta basis, and MP2 in a quadruple-zeta one, in our DFT code, 2 runs (9 to 11 atoms): 123 to 336 s each on 16 vCPUs (AMD EPYC).", "CCSD(T) in a triple-zeta basis, and MP2 in a quadruple-zeta one, in our DFT code (2 atoms): 3 s on 4 vCPUs (AMD EPYC).", "PBE0-D3(BJ) single points of the two unrelaxed fragments, in our DFT code (9 atoms): 28 s on 4 vCPUs (AMD EPYC)."]}